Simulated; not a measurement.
{"formula": "Sc4AsTe2Se", "space_group": "P2/m", "property": "electric field gradients and quadrupole couplings", "method": {"name": "r²SCAN", "program": "dft", "known_error": "In our tests on 74 crystals, 83 quadrupole couplings of various elements lay typically 10% from the measured ones, and within 25% four times in five, though small ones can be far off."}, "notes": ["The gradients are for atoms at rest. Vzz is the tensor's principal value of largest size. A coupling is the size of eQVzz/h, for the isotope's tabulated quadrupole moment Q (Stone, IAEA, INDC(NDS)-0833, 2021). A site's number counts its element's sites in the structure's order.", "Spin–orbit coupling is left out, which can move the gradients at and beside Te. In our tests it moved some heavy elements' by next to nothing, and Bi's in Bi₂Se₃ by over half."], "caution": "Some of these results are doubtful; see the notes after them.", "structure": {"cell": {"a": 6.899, "b": 3.982, "c": 7.055, "beta": 108.99}, "sites": [["Sc", "2m", 0.2556, 0, 0.7871], ["Sc", "2n", 0.2305, 0.5, 0.212], ["As", "1a", 0, 0, 0], ["Te", "1f", 0, 0.5, 0.5], ["Te", "1g", 0.5, 0, 0.5], ["Se", "1e", 0.5, 0.5, 0]], "relaxed_in": "r²SCAN", "starting_structure": "a calculated one from the Alexandria database"}, "values": {"sites": {"Sc1": {"Vzz_1e21_V_per_m2": -1.18, "asymmetry": 0.1, "isotope": "45Sc", "quadrupole_coupling_size_MHz": 6.28, "highest_NQR_line_MHz": 1.34}, "Sc2": {"Vzz_1e21_V_per_m2": 1.12, "asymmetry": 0.2, "isotope": "45Sc", "quadrupole_coupling_size_MHz": 5.97, "highest_NQR_line_MHz": 1.27}, "As": {"Vzz_1e21_V_per_m2": 0.33, "asymmetry": 0.26, "Vzz_axis": "at 62° to its shortest bond (to Sc)", "isotope": "75As", "quadrupole_coupling_size_MHz": 2.51, "highest_NQR_line_MHz": 1.27}, "Te1": {"Vzz_1e21_V_per_m2": 5.04, "asymmetry": 0.23}, "Te2": {"Vzz_1e21_V_per_m2": 5.34, "asymmetry": 0.16}, "Se": {"Vzz_1e21_V_per_m2": -1.51, "asymmetry": 0.46}}}, "ground_state": {"method": "r²SCAN", "program": "dft", "energy_above_hull_meV_per_atom": 40, "magnetic_order": "none"}, "notes_on_the_results": {"notes": ["At As, a coarser mesh of k-points changes the gradient by 6%.", "By Löwdin's projections, As's p orbital along the axis of Vzz holds 1.40 electrons, and the two across it 1.39 each on average. These counts move charge from anions to cations, so they compare only between sites with like neighbours, and to about 0.03 electron. In our tests an imbalance of under 0.2 electron followed the gradient poorly.", "At Sc1, Sc2, Te1, Te2 and Se, a coarser mesh of k-points may change the gradient by up to a quarter, or by 0.04 × 10²¹ V/m² where it is small."]}, "run_times": {"this_property": ["r²SCAN single point with electric field gradients, 2 runs (8 atoms): 21 s (1,008 k-points) and 39 s (2,112 k-points) on 16 vCPUs (AMD EPYC).", "r²SCAN single point (8 atoms, 480 k-points): 14 s on 16 vCPUs (AMD EPYC).", "Together these used 20 vCPU-minutes."]}}